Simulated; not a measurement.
{"formula": "HgMn3O7", "space_group": "R-3", "property": "electric field gradients and quadrupole couplings", "method": {"name": "r²SCAN+U (U = 1.7 eV on Mn)", "program": "dft", "known_error": "These runs use the DFT code's usual PAW data, as the ground state did."}, "notes": ["The gradients are for atoms at rest. Vzz is the tensor's principal value of largest size. A coupling is the size of eQVzz/h, for the isotope's tabulated quadrupole moment Q (Stone, IAEA, INDC(NDS)-0833, 2021). A site's number counts its element's sites in the structure's order.", "Spin–orbit coupling is left out, which can move the gradients at and beside Hg. In our tests it moved some heavy elements' by next to nothing, and Bi's in Bi₂Se₃ by over half.", "We haven't compared a gradient at Hg with measurement, so the known error doesn't cover it.", "The gradients are those of the magnetic state, whose order, uneven filling of the orbitals or slight distortion can give a site a gradient or an asymmetry that the structure's symmetry forbids. Where it makes a site's atoms differ, the largest is given. An NQR line leaves out the hyperfine field of that order, which would split it.", "The remaining notes are on the crystal's structure and ground state.", "In our tests on oxides, the gap in r²SCAN with a U missed measured ones by 0.5 eV on average, and was about as often too wide as too narrow.", "r²SCAN+U can choose the wrong magnetic order, or give one to a crystal that really has none."], "caution": "Some of these results are doubtful; see the notes after them.", "values": {"sites": {"Hg": {"Vzz_1e21_V_per_m2": -26.5, "asymmetry": 0.0, "Vzz_axis": "along c (towards a neighbouring O)", "isotope": "201Hg", "quadrupole_coupling_size_MHz": 248, "highest_NQR_line_MHz": 124}, "Mn": {"Vzz_1e21_V_per_m2": 1.73, "asymmetry": 0.91, "isotope": "55Mn", "quadrupole_coupling_size_MHz": 13.8, "highest_NQR_line_MHz": 3.71}, "O1": {"Vzz_1e21_V_per_m2": 4.56, "asymmetry": 0.0, "isotope": "17O", "quadrupole_coupling_size_MHz": 2.82, "highest_NQR_line_MHz": 0.847}, "O2": {"Vzz_1e21_V_per_m2": -3.48, "asymmetry": 0.11, "isotope": "17O", "quadrupole_coupling_size_MHz": 2.15, "highest_NQR_line_MHz": 0.644}, "O3": {"Vzz_1e21_V_per_m2": -9.81, "asymmetry": 0.11, "isotope": "17O", "quadrupole_coupling_size_MHz": 6.07, "highest_NQR_line_MHz": 1.82}}}, "structure": {"cell": {"a": 7.576, "c": 16.209}, "sites": [["Hg", "6c", 0, 0, 0.1447], ["Mn", "18f", 0.0493, 0.2458, 0.664], ["O", "6c", 0, 0, 0.2761], ["O", "18f", 0.0441, 0.2403, 0.3934], ["O", "18f", 0.058, 0.266, 0.936]], "relaxed_in": "r²SCAN+U (U = 1.7 eV on Mn)", "starting_structure": "a guess, made by putting other elements into another crystal's structure, and relaxing or resizing it with learned potentials"}, "ground_state": {"method": "r²SCAN+U", "program": "dft", "energy_above_hull_meV_per_atom": 24, "magnetic_order": "ferromagnetic", "kind_of_order_is_decided_in_this_method": false}, "notes_on_the_results": {"notes": ["Where the asymmetry is near 1, Vzz's sign and axis say little.", "The remaining notes are on the crystal's structure and ground state.", "The magnetic order is undecided, since the lowest states are too close to rank with confidence.", "The gap depends on the order: in r²SCAN+U and on the same k-points, another state, with opposed spins and no net moment, has a gap that is 0.19 eV wider."]}, "run_times": {"this_property": ["r²SCAN+U single point with electric field gradients (22 atoms, 162 k-points, spin-polarised): 72 s on 4 vCPUs (Intel Xeon)."]}}